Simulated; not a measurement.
{"formula": "GdScO3", "space_group": "P6_3/mmc", "property": "orbital make-up of the electronic states", "method": {"name": "r²SCAN, with Löwdin's projections of the states", "program": "our DFT code", "known_error": "In our tests on 61 crystals, our DFT code and VASP agreed within 0.05 eV on a centre and 1 point on a share nine times in ten, but another choice of orbitals often changes a share by 10 to 60% of itself, and typically moves a centre by 0.1 eV, or by 0.3 for an early metal's d and 0.7 for a metal's p."}, "notes": ["Our DFT code projects the states on free atoms' orbitals, made orthogonal by Löwdin's method, and our own script averages over energy, so counts and shares are approximate.", "A shell's centre is the mean energy of the middle 80% of its filled states, over all its element's atoms, and its marks are the means around their 10% and 90% points. Its count includes its share of the bonds, so a formally empty shell has one too.", "What a shell has below the lowest energy that is counted, as in the 2s bands of N, O and F, is left out, so its count can be short.", "r²SCAN puts Gd's filled 4f states about 3 eV too high, and its empty ones too low.", "Energies are from the valence-band top, and states are counted down to −12 eV. A shell may have gaps between its marks, so its centre is a mean and needn't be a level. Weight in a distant band can pull a mark far out, and the centre too.", "The shares of the highest filled and the lowest empty state are means over any states that are degenerate with them. Those within 0.3 eV can differ, since a flatter band nearby can outweigh that state.", "The rest of the states lies in shells that aren't named, such as most elements' outer s, or in no orbital, as between the atoms. Most metals' empty p shells aren't projected on, so their neighbours' counts and shares take in part of that weight.", "The d shells of Gd and Sc are wide enough to take in part of the neighbours' states, so their weight in the filled states can be too high.", "These states are calculated without spin–orbit coupling, which would split Gd 4f.", "The remaining notes are on the crystal's structure and ground state.", "The gap in r²SCAN is typically 20 to 30% too narrow, by our tests.", "r²SCAN can choose the wrong magnetic order, or give one to a crystal that really has none."], "structure": {"cell": {"a": 3.611, "c": 12.298}, "sites": [["Gd", "2a", 0, 0, 0], ["Sc", "2c", "1/3", "2/3", 0.25], ["O", "2b", 0, 0, 0.25], ["O", "4f", "1/3", "2/3", 0.0836]], "relaxed_in": "r²SCAN", "starting_structure": "a calculated one from the Alexandria database"}, "values": {"filled_shells": {"Gd 5d": {"electrons_per_atom": 1.2, "centre_eV": -2.47, "lower_mark_eV": -3.4, "upper_mark_eV": -1.2}, "Gd 4f": {"electrons_per_atom": 7.1, "centre_eV": -2.05, "lower_mark_eV": -2.5, "upper_mark_eV": -1.2}, "Sc 3d": {"electrons_per_atom": 1.2, "centre_eV": -2.65, "lower_mark_eV": -3.3, "upper_mark_eV": -1.4}, "O 2p": {"electrons_per_atom": 4.9, "centre_eV": -2.01, "lower_mark_eV": -3.2, "upper_mark_eV": -0.5}}, "shares_within_0.3_eV_of_the_valence_band_top_percent": {"O 2p": 83, "Gd 4f": 13, "Gd 5d": 1, "Sc 3d": 1, "the rest": 2}, "shares_within_0.3_eV_of_the_conduction_band_bottom_percent": {"Sc 3d": 89, "O 2p": 4, "Gd 5d": 2, "Gd 4f": 1, "the rest": 4}, "shares_of_the_highest_filled_state_percent": {"O 2p": 86, "Gd 4f": 12, "the rest": 2}, "shares_of_the_lowest_empty_state_percent": {"Sc 3d": 92, "O 2p": 3, "Gd 5d": 2, "Gd 4f": 1, "the rest": 3}}, "ground_state": {"method": "r²SCAN", "program": "our DFT code", "energy_above_hull_meV_per_atom": 42, "magnetic_order": "antiferromagnetic"}, "notes_on_the_results": {"notes": ["The remaining notes are on the crystal's structure and ground state.", "The crystal lies 42 meV per atom above another structure of this formula, a measured one (COD 1539552) in space group Pnma."]}, "run_times": {"this_property": ["Our DFT code, r²SCAN single point with density of states (20 atoms, 84 k-points, 675-point k-mesh for the density of states, spin-polarised): 54 s on 16 vCPUs (AMD EPYC)."]}}